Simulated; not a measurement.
{"material": "TiN(001) on Sb₂O₃(100) (valentinite structure)", "family": "metal films on ceramics with which they would react", "design": {"metal": "TiN(001)", "substrate": "Sb2O3(100)"}, "interface": "TiN(001) on Sb₂O₃(100) (valentinite structure)", "metal_structure": "rock salt", "model": "A clean film on a clean face, at 0 K. It is strained to a common cell with at least six of its atoms to a layer, and never to a smaller one or a multiple of that, even where the two lattices match, so it usually meets the face at many different sites. The work of adhesion is the work to part them, or twice the metal's surface energy if that is less. The contact angle follows from it by the Young–Dupré equation.", "method": "r²SCAN+rVV10 with PAW at 450 eV, in the DFT code. The learned potential PET-MAD searched for the face's reconstruction and the film's placing, and DFT relaxed the lowest that it found, with the ceramic's lower half held and the film's outer layers rigid. There is no dipole correction. Each material's crystal and surface energy, and an insulator's band edges, were calculated once beforehand, and aren't among this design's timed runs.", "check_against_measurements": {"summary": "This method failed its check. On 45 pairs that would react, changes in the work of adhesion were 1.3 J/m² from those of liquid drops, mostly read at second hand, where 0.45 was allowed and predicting none gives 0.94. Under half of the large changes had the right sign. The drops' works were divided by 0.78, for temperature. A real drop lies on the products of its reaction, while this film lies on the unreacted crystal. The angle was not scored, and the height and any barrier are unchecked.", "properties": {}}, "warnings": ["To fit the cell, the film is strained by over 7% in one direction, far more than a thick film would hold. The work to part is that strained film's, while the metal's surface energy, which sets the contact angle and caps the work of adhesion, is the unstrained one.", "A barrier below about 1 eV may be no barrier at all, since r²SCAN's Fermi level stops near its own conduction edge, which lies up to 0.8 eV below HSE06's.", "The film is perfectly ordered, and none of its elements is let gather at a face. Its contact angle is only formal."], "caution": "Some of these results are doubtful; see the notes after them.", "work_of_adhesion_J_per_m2": 0.41, "work_to_part_J_per_m2": 0.41, "work_to_part_before_sides_relax_J_per_m2": 0.43, "work_to_part_by_PET_MAD_J_per_m2": 0.22, "given_back_as_sides_relax_J_per_m2": {"film": 0.01, "ceramic": 0.0}, "contact_angle_degrees": 140, "metal_surface_energy_J_per_m2": 1.78, "ceramic_surface_energy_mean_of_both_faces_J_per_m2": 0.27, "first_layer_above_highest_ceramic_atom_angstrom": 2.84, "first_layer_to_nearest_ceramic_atom": {"N–Sb": {"least_angstrom": 3.27, "mean_angstrom": 3.92, "film_atoms": 8, "film_atoms_near_the_least": 5, "near_means_within_angstrom": 0.35}, "N–O": {"least_angstrom": 3.42, "mean_angstrom": 4.0, "film_atoms": 8, "film_atoms_near_the_least": 4, "near_means_within_angstrom": 0.35}, "Ti–Sb": {"least_angstrom": 2.91, "mean_angstrom": 3.99, "film_atoms": 8, "film_atoms_near_the_least": 2, "near_means_within_angstrom": 0.35}, "Ti–O": {"least_angstrom": 3.57, "mean_angstrom": 4.09, "film_atoms": 8, "film_atoms_near_the_least": 2, "near_means_within_angstrom": 0.35}}, "in_the_top_angstrom_of_a_cell_of_the_bare_face": "2 Sb and 4 O", "area_angstrom2": 66.7, "film_principal_strains": [0.0348, -0.098], "angle_as_laid_between_film_shortest_in_plane_bond_and_face_shortest_repeat_degrees": 48.9, "k_mesh": [5, 2, 1], "electron_barrier_with_HSE06_edges_eV": -0.01, "ceramic_HSE06_gap_on_its_mesh_eV": 2.91, "barrier_range_over_the_middle_atoms_eV": 0.39, "barrier_definition": "The bulk's HSE06 conduction edge, lined up on the electrostatic potential at the slab's middle atoms, less the slab's r²SCAN+rVV10 Fermi level. The range is the span of those atoms' line-ups. That span is between single sites of a thin, relaxed slab, and isn't the mean's error. In 173 test designs the innermost atoms alone moved the mean by at most about 0.25 eV.", "bulk_HSE06_and_r2SCAN_edges_seconds_on_16_CPUs": 100, "crystals": ["Sb₂O₃ is indexed in Pccn, with a = 4.893 Å, b = 12.367 Å, c = 5.390 Å, as DFT relaxed it. It started from the Crystallography Open Database's entry 9007587, which PET-MAD relaxed first."], "structure_relaxed_by_PET_MAD": {"cell_angstrom": [[0.0, 5.39, 0.0], [-12.367, 0.0, 0.0], [0.0, 0.0, 29.564]], "elements": ["Sb", "Sb", "O", "O", "O", "O", "O", "O", "Sb", "Sb", "Sb", "Sb", "O", "O", "O", "O", "O", "O", "Sb", "Sb", "Sb", "Sb", "O", "O", "O", "O", "O", "O", "Sb", "Sb", "Sb", "Sb", "O", "O", "O", "O", "O", "O", "Sb", "Sb", "Ti", "Ti", "Ti", "Ti", "Ti", "Ti", "Ti", "Ti", "N", "N", "N", "N", "N", "N", "N", "N", "Ti", "Ti", "Ti", "Ti", "Ti", "Ti", "Ti", "Ti", "N", "N", "N", "N", "N", "N", "N", "N", "Ti", "Ti", "Ti", "Ti", "Ti", "Ti", "Ti", "Ti", "N", "N", "N", "N", "N", "N", "N", "N", "Ti", "Ti", "Ti", "Ti", "Ti", "Ti", "Ti", "Ti", "N", "N", "N", "N", "N", "N", "N", "N"], "positions_angstrom": [[-10.75, 0.976, 5.501], [-7.805, 3.672, 5.5], [-11.694, 4.693, 6.047], [-6.862, 1.998, 6.046], [-9.131, 0.167, 6.309], [-9.425, 2.862, 6.309], [-6.919, 4.584, 7.04], [-11.635, 1.888, 7.042], [-7.651, 0.999, 7.525], [-10.904, 3.694, 7.527], [-4.608, 4.412, 7.855], [-1.578, 1.716, 7.853], [-5.47, 0.794, 8.401], [-0.717, 3.489, 8.399], [-3.106, 5.287, 8.916], [-3.081, 2.593, 8.913], [-0.725, 0.786, 9.392], [-5.461, 3.481, 9.393], [-1.575, 4.426, 9.948], [-4.608, 1.731, 9.948], [-10.802, 0.977, 10.342], [-7.758, 3.669, 10.337], [-11.645, 4.618, 10.91], [-6.916, 1.921, 10.905], [-9.29, 0.102, 11.408], [-9.272, 2.798, 11.405], [-6.917, 4.616, 11.92], [-11.643, 1.922, 11.929], [-7.805, 1.021, 12.447], [-10.751, 3.717, 12.448], [-4.787, 4.432, 12.729], [-1.409, 1.738, 12.748], [-5.488, 0.857, 13.242], [-0.71, 3.547, 13.275], [-3.28, 5.305, 13.951], [-2.926, 2.606, 13.967], [-0.722, 0.745, 14.305], [-5.484, 3.448, 14.287], [-1.693, 4.434, 14.747], [-4.53, 1.738, 14.734], [-7.836, 1.385, 17.793], [-4.737, 1.384, 17.727], [-1.623, 1.387, 17.772], [-10.912, 1.386, 17.781], [-7.827, 4.08, 17.782], [-4.752, 4.082, 17.767], [-1.636, 4.08, 17.728], [-10.904, 4.08, 17.794], [-6.298, 2.735, 17.612], [-3.184, 2.736, 17.618], [-0.075, 2.732, 17.604], [-9.368, 2.734, 17.583], [-6.296, 0.038, 17.598], [-3.187, 0.041, 17.619], [-0.074, 0.041, 17.619], [-9.37, 0.039, 17.583], [-9.372, 2.733, 19.829], [-6.279, 2.731, 19.816], [-3.189, 2.734, 19.799], [-0.101, 2.736, 19.816], [-9.372, 0.039, 19.829], [-6.278, 0.041, 19.815], [-3.19, 0.039, 19.798], [-0.1, 0.036, 19.816], [-7.826, 1.385, 19.802], [-4.734, 1.386, 19.79], [-1.641, 1.385, 19.79], [-10.915, 1.386, 19.798], [-7.826, 4.081, 19.798], [-4.735, 4.08, 19.788], [-1.641, 4.081, 19.792], [-10.915, 4.08, 19.801], [-7.826, 1.387, 21.951], [-4.734, 1.387, 21.951], [-1.643, 1.387, 21.951], [-10.918, 1.387, 21.951], [-7.826, 4.082, 21.951], [-4.734, 4.082, 21.951], [-1.643, 4.082, 21.951], [-10.918, 4.082, 21.951], [-6.28, 2.734, 21.951], [-3.188, 2.734, 21.951], [-0.097, 2.734, 21.951], [-9.372, 2.734, 21.951], [-6.28, 0.039, 21.951], [-3.188, 0.039, 21.951], [-0.097, 0.039, 21.951], [-9.372, 0.039, 21.951], [-9.372, 2.734, 24.064], [-6.28, 2.734, 24.064], [-3.188, 2.734, 24.064], [-0.097, 2.734, 24.064], [-9.372, 0.039, 24.064], [-6.28, 0.039, 24.064], [-3.188, 0.039, 24.064], [-0.097, 0.039, 24.064], [-7.826, 1.387, 24.064], [-4.734, 1.387, 24.064], [-1.643, 1.387, 24.064], [-10.918, 1.387, 24.064], [-7.826, 4.082, 24.064], [-4.734, 4.082, 24.064], [-1.643, 4.082, 24.064], [-10.918, 4.082, 24.064]]}, "structure_relaxed_by_DFT": {"cell_angstrom": [[0.0, 5.39, 0.0], [-12.367, 0.0, 0.0], [0.0, 0.0, 29.564]], "elements": ["Sb", "Sb", "O", "O", "O", "O", "O", "O", "Sb", "Sb", "Sb", "Sb", "O", "O", "O", "O", "O", "O", "Sb", "Sb", "Sb", "Sb", "O", "O", "O", "O", "O", "O", "Sb", "Sb", "Sb", "Sb", "O", "O", "O", "O", "O", "O", "Sb", "Sb", "Ti", "Ti", "Ti", "Ti", "Ti", "Ti", "Ti", "Ti", "N", "N", "N", "N", "N", "N", "N", "N", "Ti", "Ti", "Ti", "Ti", "Ti", "Ti", "Ti", "Ti", "N", "N", "N", "N", "N", "N", "N", "N", "Ti", "Ti", "Ti", "Ti", "Ti", "Ti", "Ti", "Ti", "N", "N", "N", "N", "N", "N", "N", "N", "Ti", "Ti", "Ti", "Ti", "Ti", "Ti", "Ti", "Ti", "N", "N", "N", "N", "N", "N", "N", "N"], "positions_angstrom": [[-10.75, 0.976, 5.501], [-7.805, 3.672, 5.5], [-11.694, 4.693, 6.047], [-6.862, 1.998, 6.046], [-9.131, 0.167, 6.309], [-9.425, 2.862, 6.309], [-6.919, 4.584, 7.04], [-11.635, 1.888, 7.042], [-7.651, 0.999, 7.525], [-10.904, 3.694, 7.527], [-4.608, 4.412, 7.855], [-1.578, 1.716, 7.853], [-5.47, 0.794, 8.401], [-0.717, 3.489, 8.399], [-3.106, 5.287, 8.916], [-3.081, 2.593, 8.913], [-0.725, 0.786, 9.392], [-5.461, 3.481, 9.393], [-1.575, 4.426, 9.948], [-4.608, 1.731, 9.948], [-10.748, 0.978, 10.447], [-7.821, 3.67, 10.444], [-11.639, 4.625, 10.978], [-6.933, 1.928, 10.975], [-9.237, 0.11, 11.469], [-9.336, 2.806, 11.468], [-6.915, 4.584, 11.986], [-11.661, 1.892, 11.987], [-7.728, 0.993, 12.54], [-10.844, 3.686, 12.542], [-4.754, 4.383, 12.78], [-1.462, 1.686, 12.793], [-5.464, 0.822, 13.252], [-0.749, 3.509, 13.275], [-3.268, 5.237, 13.988], [-2.95, 2.537, 14.005], [-0.718, 0.702, 14.31], [-5.498, 3.407, 14.305], [-1.675, 4.403, 14.812], [-4.559, 1.71, 14.806], [-7.826, 1.389, 17.738], [-4.73, 1.389, 17.702], [-1.616, 1.392, 17.731], [-10.905, 1.389, 17.734], [-7.819, 4.084, 17.733], [-4.743, 4.086, 17.727], [-1.624, 4.085, 17.703], [-10.898, 4.083, 17.739], [-6.288, 2.739, 17.596], [-3.174, 2.74, 17.579], [-0.072, 2.734, 17.587], [-9.362, 2.736, 17.574], [-6.285, 0.039, 17.584], [-3.182, 0.045, 17.582], [-0.069, 0.045, 17.6], [-9.363, 0.042, 17.574], [-9.362, 2.737, 19.779], [-6.268, 2.734, 19.766], [-3.18, 2.737, 19.744], [-0.091, 2.74, 19.769], [-9.363, 0.042, 19.779], [-6.267, 0.045, 19.768], [-3.179, 0.042, 19.744], [-0.091, 0.039, 19.767], [-7.817, 1.389, 19.757], [-4.724, 1.39, 19.771], [-1.634, 1.39, 19.752], [-10.91, 1.39, 19.755], [-7.816, 4.084, 19.755], [-4.725, 4.085, 19.751], [-1.636, 4.084, 19.773], [-10.908, 4.084, 19.758], [-7.818, 1.39, 21.909], [-4.726, 1.39, 21.909], [-1.634, 1.39, 21.909], [-10.909, 1.39, 21.909], [-7.818, 4.085, 21.909], [-4.726, 4.085, 21.909], [-1.634, 4.085, 21.909], [-10.909, 4.085, 21.909], [-6.272, 2.737, 21.909], [-3.18, 2.737, 21.909], [-0.088, 2.737, 21.909], [-9.363, 2.737, 21.909], [-6.272, 0.042, 21.909], [-3.18, 0.042, 21.909], [-0.088, 0.042, 21.909], [-9.363, 0.042, 21.909], [-9.363, 2.737, 24.022], [-6.272, 2.737, 24.022], [-3.18, 2.737, 24.022], [-0.088, 2.737, 24.022], [-9.363, 0.042, 24.022], [-6.272, 0.042, 24.022], [-3.18, 0.042, 24.022], [-0.088, 0.042, 24.022], [-7.818, 1.39, 24.022], [-4.726, 1.39, 24.022], [-1.634, 1.39, 24.022], [-10.909, 1.39, 24.022], [-7.818, 4.085, 24.022], [-4.726, 4.085, 24.022], [-1.634, 4.085, 24.022], [-10.909, 4.085, 24.022]]}, "notes_on_the_results": {"known_limit": "The work to part is the strained film's, while the metal's surface energy is the unstrained one. The contact angle, the cap on the work of adhesion and any interface energy therefore mix the two, and may be biased where the strain changes the film's area by over 5%, as it does in this cell. The size of that bias wasn't calculated. The size of a negative barrier is unsure. Such a value says only that this method finds no barrier, with r²SCAN+rVV10's Fermi level above even HSE06's bulk conduction edge. Electrons can then enter the ceramic and bend its bands over 1 to 3 nm, so the value depends on the depth at which it's read, which here is the middle of a thin slab. On TiO₂ and titanates, and less so on NaTaO₃ and WO₃, a negative value may come more from the line-up than from bending, as it depends on which atoms place the edge. Which atoms place the edge correctly wasn't established.", "warnings": ["By PET-MAD's energies of known phases, these two would react, by 0.28 eV an atom. This is their contact before any new phase has grown."]}, "run_times": ["search of a film's placings with PET-MAD (104 atoms): 68 s on 16 vCPUs (AMD EPYC).", "r²SCAN+rVV10 relaxation of a slab, 5 runs (40 to 104 atoms): 46 to 192 s each on 16 vCPUs (Intel Xeon).", "r²SCAN+rVV10 levels of a slab (104 atoms): 88 s on 16 vCPUs (Intel Xeon)."]}